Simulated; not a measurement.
{"formula": "PbBi6O12", "space_group": "R-3", "property": "magnetic ground state among collinear orders", "method": {"name": "r²SCAN", "program": "dft", "known_error": "On oxides and halides that come out as metals without a U in our tests, it told rightly whether a magnet has a net moment or is an antiferromagnet in 25 of 44, and gave moments to 32 of 38 that have no magnetic order. Its competing phases and elements may have used any of our builds. Put on one zero, their energies agreed within 0.13 meV per atom in nine of ten, but about one magnetic run in fifty ended in another state."}, "notes": ["The moments are spins alone, and a site's is that within a sphere whose radius is about 0.4 of its atom's shortest bond.", "A label such as O1 counts that element's sites, in the structure's order.", "The values with spin–orbit coupling rest on a further run, with no atom moved and the spins started along c. All the others leave it out.", "Without a U, r²SCAN can turn an insulating oxide or halide with moments into a metal.", "r²SCAN can give a metal moments that are too large, or that the real one lacks, and can choose the wrong order."], "caution": "Some of these results are doubtful; see the notes after them.", "structure": {"cell": {"a": 10.296, "c": 9.598}, "sites": [["Pb", "3a", 0, 0, 0], ["Bi", "18f", 0.0456, 0.247, 0.6604], ["O", "18f", 0.0374, 0.2064, 0.3837], ["O", "18f", 0.041, 0.1984, 0.8837]], "relaxed_in": "r²SCAN", "starting_structure": "a calculated one from the Alexandria database"}, "values": {"magnetic_order": "ferromagnetic", "kind_of_order_is_decided_in_this_method": false, "net_moment_μB_per_formula_unit": 1.95, "magnetisation_T": 0.077, "site_moments_μB": {"Bi": 0.03, "O1": 0.15, "O2": 0.12}, "spin_polarisation_at_fermi_level_percent": -66, "with_spin_orbit": {"net_spin_moment_μB_per_formula_unit": 1.87}, "without_it_on_the_same_k_points": {"net_spin_moment_μB_per_formula_unit": 1.95}, "list_of_orders": [{"order": "parallel spins", "energy_meV_per_magnetic_atom": 0}, {"order": "no moments", "energy_meV_per_magnetic_atom": 2.5}]}, "ground_state": {"method": "r²SCAN", "program": "dft", "energy_above_hull_meV_per_atom": 87}, "notes_on_the_results": {"notes": ["By their coarse meshes of k-points, the list's energies can be several meV off.", "The polarisation is averaged over about 0.1 eV, and is negative since it favours the minority spin.", "The magnetic order is undecided, since the lowest states are too close to rank with confidence. One of them has no moments, and the values are for another.", "This is the lowest state found from seven collinear starts. The list's distances and energies, per O, are from rougher runs with fewer k-points, on the structure relaxed from parallel spins. With the two compared states relaxed and with the full k-points, the best other state lies 2.2 meV per O higher.", "The ground state's Fermi level lies about 0.3 eV below a gap of about 1.9 eV, with 2 holes between them for every 19 atoms. The majority spin has a gap of 2.23 eV, with the Fermi level within 0.05 eV of its lower edge.", "By the formula's charges, its Bi has a partly filled s shell, so in the real crystal those ions may split into two valences, and have no moments. In our tests the lowest forms of BaBiO₃, SrBiO₃ and BiO₂ had two Bi sites and no moments."]}}